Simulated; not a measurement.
{"formula": "Ba5Al5Sb", "space_group": "P-6m2", "property": "Mössbauer parameters", "of": {"nucleus": "121Sb"}, "method": {"name": "r²SCAN", "program": "dft", "known_error": "In our tests its isomer shifts missed 16 measured ones by 0.5 mm/s on average, and its quadrupole couplings missed 83 measured ones of various elements, three of them Sb's, by 10% in the median."}, "notes": ["The parameters are for atoms at rest. Velocities are for the γ ray of 37.13 keV. The coupling is eQVzz, for the ground level's tabulated quadrupole moment Q of −543 mb (Stone, IAEA, INDC(NDS)-0833, 2021).", "The isomer shift is against InSb, from the density at the nucleus by a straight line that is fitted to the measured shifts of 16 sites. In our tests that line put InSb itself at +0.47 mm/s, and not at zero. How well it ranks similar crystals hasn't been tested.", "Spin–orbit coupling is left out, which can move the gradients at and beside Sb. In our tests it moved some heavy elements' by next to nothing, and Bi's in Bi₂Se₃ by over half."], "caution": "The crystal's structure or ground state is in some doubt; see the notes after the results.", "values": {"sites": {"Sb": {"isomer_shift_mm_per_s": 0.83, "quadrupole_coupling_mm_per_s": 0.64, "Vzz_1e21_V_per_m2": -1.47, "asymmetry": 0, "Vzz_axis": "along c (towards a neighbouring Ba)"}}}, "structure": {"cell": {"a": 6.05, "c": 11.221}, "sites": [["Ba", "1a", 0, 0, 0], ["Ba", "2h", "1/3", "2/3", 0.3234], ["Ba", "2i", "2/3", "1/3", 0.2153], ["Al", "2g", 0, 0, 0.3224], ["Al", "3k", 0.8229, 0.1771, 0.5], ["Sb", "1c", "1/3", "2/3", 0]], "relaxed_in": "r²SCAN", "starting_structure": "a calculated one, made by putting other elements into a structure from the Materials Project or the Crystallography Open Database and relaxing it with the learned potential PET-OMat"}, "ground_state": {"method": "r²SCAN", "program": "dft", "energy_above_hull_meV_per_atom": 0, "magnetic_order": "none"}, "notes_on_the_results": {"notes": ["By Löwdin's projections, Sb's valence shell holds 1.56 s and 3.90 p electrons, of which the p orbital along the axis of Vzz holds 1.28 electrons, and the two across it 1.31 each on average. These counts move charge from anions to cations, so they compare only between sites with like neighbours, and to about 0.03 electron. In our tests an imbalance of under 0.2 electron followed the gradient poorly. In a few test crystals an s electron was worth about −19 mm/s of shift, and a p electron +1.", "The remaining notes are on the crystal's structure and ground state.", "The ground state's bands, in r²SCAN, touch or overlap only slightly, and that functional can close a real gap."]}, "run_times": {"this_property": ["r²SCAN single point with electric field gradients (11 atoms, 726 k-points): 13 s on 16 vCPUs (AMD EPYC).", "r²SCAN single point with electric field gradients (11 atoms, 320 k-points): 25 s on 4 vCPUs (AMD EPYC).", "r²SCAN single point (11 atoms, 320 k-points): 28 s on 4 vCPUs (AMD EPYC).", "Together these used 7.0 vCPU-minutes."]}}